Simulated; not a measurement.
{"formula": "Cs2Ag2ZrS4", "space_group": "C222", "property": "effective masses", "method": {"name": "r²SCAN+rVV10 without spin–orbit coupling or phonons, as the bare bands' conductivity masses, averaged over each edge's carriers at 300 K", "program": "The DFT code and BoltzTraP2 26.3.1", "known_error": "In our tests against HSE06 with spin–orbit coupling, r²SCAN's mean masses were 8% off for the electrons of 12 semiconductors and 13% off for the holes of nine, which were mostly too light."}, "notes": ["A carrier's mass is the harmonic mean over directions.", "The distance to the next band is the least at one k-point, among the states within 0.1 eV of the edge.", "Values are capped at 50 mₑ. A heavier mass is only rough, and the interpolation's noise can make it far too light.", "Coordinates of k are in the reciprocal axes of the conventional cell.", "The remaining notes are on the crystal's structure and ground state.", "r²SCAN+rVV10 puts Cu's and Ag's filled d levels too high, so such a compound's gap is typically 0.6 to 1.1 eV too narrow, and can close."], "values": {"electron_mass_mₑ": 0.61, "electron_masses_by_direction_mₑ": {"along a": 0.49, "along b": 0.69, "along c": 0.7}, "electron_density_of_states_mass_mₑ": 0.6, "effective_density_of_conduction_states_at_300_K_per_cm3": 1.2e+19, "conduction_bottom_at": "zone-boundary point k = (0, 1, 0)", "distance_to_the_next_conduction_band_eV": 0.61, "hole_mass_mₑ": 1.0, "hole_masses_by_direction_mₑ": {"along a": 0.63, "along c": 0.71, "along b": "over 50"}, "hole_density_of_states_mass_mₑ": 2.5, "effective_density_of_valence_states_at_300_K_per_cm3": 1e+20, "valence_top_at": "zone-boundary point k = (0.5, 0.5, 0.5)", "distance_to_the_next_valence_band_eV": 0.14}, "structure": {"cell": {"a": 6.103, "b": 13.83, "c": 6.093}, "sites": [["Cs", "4k", 0.25, 0.25, 0.2725], ["Ag", "2a", 0, 0, 0], ["Ag", "2c", 0.5, 0, 0.5], ["Zr", "2b", 0, 0.5, 0], ["S", "8l", 0.2291, 0.3977, 0.7723]], "relaxed_in": "r²SCAN+rVV10", "starting_structure": "a calculated one, made by putting other elements into a structure from the Materials Project or the Crystallography Open Database and relaxing it with the learned potential PET-OMat"}, "ground_state": {"method": "r²SCAN+rVV10", "program": "dft", "energy_above_hull_meV_per_atom": 3, "magnetic_order": "none"}, "notes_on_the_results": {"notes": ["Holes, whose edge lies at the zone-boundary point k = (0.5, 0.5, 0.5): 0.63 mₑ along a, 0.71 along c and 120 along b, with a harmonic mean of 1.00. Their density-of-states mass, with all bands and valleys, is 2.52 mₑ. At the edge's own wavevector, the next band lies 0.28 eV lower. Among the states within 0.1 eV of the edge, that vertical distance falls to about 0.14 eV."]}, "run_times": {"this_property": ["r²SCAN+rVV10 single point with band energies, 3 runs (9 atoms, 36 k-points): from 10 s (bands at 1 k-point) to 23 s (bands at 42 k-points) on 4 vCPUs (Intel Xeon), summing to 46 s.", "r²SCAN+rVV10 single point with band energies, 4 runs (9 atoms, 36 k-points): from 10 s (bands at 192 k-points) to 30 s (bands at 320 k-points) on 16 vCPUs, summing to 71 s.", "BoltzTraP2, band interpolation and Boltzmann transport (9 atoms, 4 bands, 462 irreducible k-points): 12 s on 4 vCPUs (AMD EPYC).", "Together these used 23 vCPU-minutes."]}}